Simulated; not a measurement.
{"formula": "SrCa2P2", "space_group": "P-3m1", "property": "point defect", "of": {"defect": "interstitial Ca"}, "method": {"name": "HSE06 supercell at one k-point, with the atoms held where r²SCAN+rVV10 left them after a search in PBEsol, and corrected for its size", "program": "VASP 6.6.1, with our DFT code for the band gap and the permittivities, and pydefect 0.10.1 for the correction"}, "notes": ["Charges from +2 to 0 were calculated, in a supercell of 50 atoms whose images lie 11.0 Å apart. There, at one mean-value k-point, away from Γ, VASP relaxed six defect structures with PBEsol, and then, with r²SCAN+rVV10, the best at each charge that the defect held. A relaxation stops, often at its first step in the second functional, once it is predicted to gain under 4 meV more in the first or 8 meV in the second, and that gain is counted. One that runs out of steps may have up to 50 meV left. The size correction (after Kumagai and Oba) uses a static permittivity of 12.0 to 14.9 by axis.", "Only its likeliest places were calculated, so a lower one may have been missed. Only the nearest neighbours are listed, so longer bonds may be left out.", "A shallow level's depth isn't the hybrid's own, since the model takes its mass and permittivity from the study in r²SCAN.", "The remaining notes are on the crystal's structure and ground state.", "The gap in r²SCAN+rVV10 is typically 20 to 30% too narrow, by our tests."], "caution": "Some of these results are doubtful; see the notes after them.", "values": {"host_band_gap_eV": 2.32, "stable_charges": [2, 1, 0], "further_charges_may_be_stable": true, "transition_levels": [{"charges": "+2/+1", "above_valence_band_eV": 2.07, "below_conduction_band_eV": 0.25, "kind": "shallow donor"}, {"charges": "+1/0", "above_valence_band_eV": 2.26, "below_conduction_band_eV": 0.06, "kind": "shallow donor"}]}, "structure": {"cell": {"a": 4.689, "c": 7.435}, "sites": [["Sr", "1a", 0, 0, 0], ["Ca", "2d", "1/3", "2/3", 0.3532], ["P", "2d", "1/3", "2/3", 0.7555]], "relaxed_in": "r²SCAN+rVV10", "starting_structure": "a calculated one from the Alexandria database"}, "ground_state": {"method": "r²SCAN+rVV10", "program": "our DFT code", "energy_above_hull_meV_per_atom": 0, "magnetic_order": "none"}, "notes_on_the_results": {"notes": ["VASP then ran HSE06 on two of the defect's structures and on the perfect cell, with the atoms held. Those are the states that were stable in r²SCAN or might become so, and the hybrid hasn't tested any other charge. The valence-band top is the perfect cell's highest level, moved by r²SCAN's step from its k-point to the true top, and the gap of 2.3 eV is HSE06's by our DFT code.", "As the Fermi level rises through the gap, the defect's charge goes from +2 to +1, then 0. (+2/+1) is shallow: no deeper state of its electron was found, and a hydrogen-like model with a calculated band mass of 0.75 free-electron masses binds it by roughly 0.25 eV. (+1/0) is shallow: no deeper state of its electron was found, and a hydrogen-like model with a calculated band mass of 0.75 free-electron masses binds it by roughly 0.061 eV. No negative state was found to be stable in the gap.", "Counting from the valence-band top, the study from r²SCAN+rVV10's energies, in the same gap, has (+2/+1) shallow, about 0.25 eV from the conduction-band bottom by a hydrogen-like model; (+1/0) shallow, about 0.061 eV from the conduction-band bottom by a hydrogen-like model.", "At a charge of +2, it has 6 P at 3.09 to 3.15 Å, 6 Ca at 3.16 Å and 2 Sr at 3.75 Å.", "In HSE06 some of the charge is in a band at a charge of +1, so that state is left out.", "No run was made at a negative charge, since the search stops where PBEsol shows no level of the defect's own for more electrons, so such a state isn't ruled out.", "These further numbers aren't settled. A state at a charge of +1 isn't counted, since some of the charge is in a band. If it is counted, then by HSE06's own states, at +2 and +1, (+2/+1) lies 0.31 eV below the conduction-band bottom. The energy of so spread an electron depends on the cell. At its one k-point, the perfect crystal's lowest empty level lies 0.19 eV above the conduction-band bottom, and the electron gains up to 0.09 eV by exchange with itself."], "on_the_method": {"known_error": "This sort of defect wasn't checked systematically, but donors' levels deeper than 0.1 eV were 0.3 eV from measured ones on average, and anion vacancies' 0.5 eV."}}, "run_times": {"this_property": ["Our DFT code, r²SCAN single point, 2 runs (5 atoms): 5 s (75 k-points) and 7 s (320 k-points) on 4 vCPUs (AMD EPYC).", "Our DFT code, r²SCAN single point with band energies, 2 runs (5 atoms, 75 k-points): 5 s (bands at 21 k-points) and 9 s (bands at 68 k-points) on 4 vCPUs (AMD EPYC).", "Our DFT code, HSE06 single point with band energies (5 atoms, 75 k-points, bands at 4 k-points): 29 s on 16 vCPUs (AMD EPYC).", "Our DFT code, r²SCAN single point with band energies (5 atoms, 144 k-points, bands at 4 k-points): 7 s on 4 vCPUs (AMD EPYC).", "Our DFT code, r²SCAN DFPT Γ-point phonons, permittivity and Born charges with their ground state (5 atoms, 144 k-points, further k-points of its own for the field's response): 12 s on 16 vCPUs (AMD EPYC).", "pydefect, finite-size charge corrections, 7 runs: 2 to 3 s each on 4 vCPUs (AMD EPYC), summing to 15 s.", "Its runs, timed or not, include those on the perfect crystal, and the semilocal search for the defect's structures."]}}